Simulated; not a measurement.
{"material": "amorphous Y₀.₆P₀.₄O₁.₉ on GaN", "family": "amorphous insulators on GaN and silicon carbide", "design": {"channel": "GaN", "host": "Y", "guest": "P", "share": 0.4, "nitrogen": 0}, "what": "one periodic stack of amorphous Y₀.₆P₀.₄O₁.₉ and GaN(0001), with two interfaces", "formula": "Ga120Y23H18N120O81P15", "method": "Quenched from the melt with the learned potential PET-MAD, and partly relaxed in r²SCAN with the channel's inner planes held. The barriers use this stack's line-up, HSE06 edges for the channel, and dielectric-dependent PBE0 edges for the vibrating glass. The channel is two mirrored halves, whose backs are capped with hydrogen and face each other across a gap.", "check_against_measurements": {"summary": "Barriers for holes were compared with 18 photoemission values from three groups, mostly of simple oxides on GaN. A change of insulator within one group's values was 0.63 eV off, against 1.03 eV for predicting no change, but among the metal oxides alone it was hardly better than predicting no change. Barriers for electrons failed the same check (1.6 eV off, no better than no change), and oxynitrides, the interface's own dipole and the other properties are unchecked.", "properties": {"barrier for holes": {"bar": "missed, with an error in a change of 0.63 eV, where 0.5 was allowed and predicting no change gives 1.03", "least_change_taken_as_resolved": "0.65 eV"}}, "failed": {"barrier for electrons": "an error in a change of 1.63 eV, against a bar of 0.50 and 1.60 for predicting no change"}}, "known_limit": "Against 12 measured cases on GaN and SiC, ten of this method's conduction edges were within about 0.8 eV, as often high as low. MgO's was about 3 eV too low, and that of an oxide of Al and Ti 1.5 eV too high. So a change in the barrier for electrons between insulators was no better than predicting none.", "caveats": ["By our own rule, a cell is partly crystallised if its cations' strongest Bragg peak is over half a perfect crystal's. Glassy ones have 0.15 to 0.4 of it, and some lie between.", "The hybrid's gaps of these glasses can miss those of real films by about 2 eV either way. Silica's is 9.9 eV against a measured 8.9 (Afanas'ev and Stesmans, 2000), and MgO's barriers on GaN are 2.3 eV for holes and 0.1 for electrons, against a measured 1.2 and 2.8 (Supardan and colleagues, 2019)."], "quench_ps": 13.8, "partly_crystallised": false, "strongest_bragg_peak_of_the_cations": 0.246, "barriers_ev": {"electrons": 3.113, "holes": 1.191}, "r2scan_gap_at_one_k_point_ev": 1.775, "largest_force_left_ev_angstrom": 0.078, "structure_from_learned_potential": {"lattice_angstrom": [[9.567, 5.524, 0.0], [-9.567, 5.524, 0.0], [0.0, 0.0, 46.89]], "sites_fractional": [["Ga", 0.9957, 0.4913, 0.5975], ["Ga", 0.1702, 0.8298, 0.5941], ["Ga", 0.0032, 0.9999, 0.5954], ["Ga", 0.171, 0.3353, 0.5981], ["Ga", 0.3294, 0.6625, 0.5996], ["Ga", 0.3326, 0.1622, 0.5964], ["Ga", 0.4965, 0.4969, 0.6022], ["Ga", 0.6625, 0.8315, 0.5992], ["Ga", 0.5074, 0.0081, 0.5982], ["Ga", 0.6679, 0.3384, 0.6007], ["Ga", 0.8332, 0.6664, 0.59], ["Ga", 0.8426, 0.1655, 0.5986], ["N", 0.1631, 0.6602, 0.5842], ["N", 0.337, 0.9999, 0.5834], ["N", 0.1684, 0.1662, 0.5839], ["N", 0.339, 0.5032, 0.5848], ["N", 0.497, 0.8332, 0.5854], ["N", 0.4988, 0.3319, 0.586], ["N", 0.6635, 0.6634, 0.5857], ["N", 0.8328, 0.9931, 0.5844], ["N", 0.6763, 0.1751, 0.5854], ["N", 0.8323, 0.4995, 0.5839], ["N", 0.0016, 0.8321, 0.5829], ["N", 0.0042, 0.3298, 0.5832], ["Ga", 0.1666, 0.6646, 0.5427], ["Ga", 0.3352, 0.001, 0.5421], ["Ga", 0.1674, 0.1679, 0.5424], ["Ga", 0.3344, 0.5007, 0.5435], ["Ga", 0.4988, 0.8331, 0.5436], ["Ga", 0.5007, 0.3341, 0.5438], ["Ga", 0.6633, 0.666, 0.5428], ["Ga", 0.8325, 0.9993, 0.5428], ["Ga", 0.6685, 0.1683, 0.5437], ["Ga", 0.833, 0.4974, 0.542], ["Ga", 0.0012, 0.8345, 0.5411], ["Ga", 0.0005, 0.3321, 0.5426], ["N", 0.0, 0.5, 0.5293], ["N", 0.1667, 0.8333, 0.5293], ["N", 0.0, 0.0, 0.5293], ["N", 0.1667, 0.3333, 0.5293], ["N", 0.3333, 0.6667, 0.5293], ["N", 0.3333, 0.1667, 0.5293], ["N", 0.5, 0.5, 0.5293], ["N", 0.6667, 0.8333, 0.5293], ["N", 0.5, 0.0, 0.5293], ["N", 0.6667, 0.3333, 0.5293], ["N", 0.8333, 0.6667, 0.5293], ["N", 0.8333, 0.1667, 0.5293], ["Ga", 0.0, 0.5, 0.4876], ["Ga", 0.1667, 0.8333, 0.4876], ["Ga", 0.0, 0.0, 0.4876], ["Ga", 0.1667, 0.3333, 0.4876], ["Ga", 0.3333, 0.6667, 0.4876], ["Ga", 0.3333, 0.1667, 0.4876], ["Ga", 0.5, 0.5, 0.4876], ["Ga", 0.6667, 0.8333, 0.4876], ["Ga", 0.5, 0.0, 0.4876], ["Ga", 0.6667, 0.3333, 0.4876], ["Ga", 0.8333, 0.6667, 0.4876], ["Ga", 0.8333, 0.1667, 0.4876], ["N", 0.1667, 0.6667, 0.4739], ["N", 0.3333, 1.0, 0.4739], ["N", 0.1667, 0.1667, 0.4739], ["N", 0.3333, 0.5, 0.4739], ["N", 0.5, 0.8333, 0.4739], ["N", 0.5, 0.3333, 0.4739], ["N", 0.6667, 0.6667, 0.4739], ["N", 0.8333, 1.0, 0.4739], ["N", 0.6667, 0.1667, 0.4739], ["N", 0.8333, 0.5, 0.4739], ["N", 0.0, 0.8333, 0.4739], ["N", 1.0, 0.3333, 0.4739], ["Ga", 0.1667, 0.6667, 0.4322], ["Ga", 0.3333, 1.0, 0.4322], ["Ga", 0.1667, 0.1667, 0.4322], ["Ga", 0.3333, 0.5, 0.4322], ["Ga", 0.5, 0.8333, 0.4322], ["Ga", 0.5, 0.3333, 0.4322], ["Ga", 0.6667, 0.6667, 0.4322], ["Ga", 0.8333, 1.0, 0.4322], ["Ga", 0.6667, 0.1667, 0.4322], ["Ga", 0.8333, 0.5, 0.4322], ["Ga", 0.0, 0.8333, 0.4322], ["Ga", 1.0, 0.3333, 0.4322], ["N", 0.0, 0.5, 0.4186], ["N", 0.1667, 0.8333, 0.4186], ["N", 0.0, 0.0, 0.4186], ["N", 0.1667, 0.3333, 0.4186], ["N", 0.3333, 0.6667, 0.4186], ["N", 0.3333, 0.1667, 0.4186], ["N", 0.5, 0.5, 0.4186], ["N", 0.6667, 0.8333, 0.4186], ["N", 0.5, 0.0, 0.4186], ["N", 0.6667, 0.3333, 0.4186], ["N", 0.8333, 0.6667, 0.4186], ["N", 0.8333, 0.1667, 0.4186], ["Ga", 0.0, 0.5, 0.3768], ["Ga", 0.1667, 0.8333, 0.3768], ["Ga", 0.0, 0.0, 0.3768], ["Ga", 0.1667, 0.3333, 0.3768], ["Ga", 0.3333, 0.6667, 0.3768], ["Ga", 0.3333, 0.1667, 0.3768], ["Ga", 0.5, 0.5, 0.3768], ["Ga", 0.6667, 0.8333, 0.3768], ["Ga", 0.5, 0.0, 0.3768], ["Ga", 0.6667, 0.3333, 0.3768], ["Ga", 0.8333, 0.6667, 0.3768], ["Ga", 0.8333, 0.1667, 0.3768], ["N", 0.1667, 0.6667, 0.3632], ["N", 0.3333, 1.0, 0.3632], ["N", 0.1667, 0.1667, 0.3632], ["N", 0.3333, 0.5, 0.3632], ["N", 0.5, 0.8333, 0.3632], ["N", 0.5, 0.3333, 0.3632], ["N", 0.6667, 0.6667, 0.3632], ["N", 0.8333, 1.0, 0.3632], ["N", 0.6667, 0.1667, 0.3632], ["N", 0.8333, 0.5, 0.3632], ["N", 0.0, 0.8333, 0.3632], ["N", 1.0, 0.3333, 0.3632], ["H", 0.3333, 1.0, 0.3414], ["H", 0.1667, 0.1667, 0.3414], ["H", 0.3333, 0.5, 0.3414], ["H", 0.5, 0.8333, 0.3414], ["H", 0.6667, 0.6667, 0.3414], ["H", 0.6667, 0.1667, 0.3414], ["H", 0.8333, 0.5, 0.3414], ["H", 0.0, 0.8333, 0.3414], ["H", 1.0, 0.3333, 0.3414], ["Ga", 0.0013, 0.5008, 0.0051], ["Ga", 0.1679, 0.8352, 0.0026], ["Ga", 0.0011, 0.9993, 0.9983], ["Ga", 0.1647, 0.3313, 0.9975], ["Ga", 0.3297, 0.6673, 0.0021], ["Ga", 0.3322, 0.1647, 0.9992], ["Ga", 0.4999, 0.4946, 0.9966], ["Ga", 0.655, 0.8215, 0.9997], ["Ga", 0.5056, 0.0046, 0.9999], ["Ga", 0.6688, 0.3367, 0.0002], ["Ga", 0.8338, 0.6657, 0.9976], ["Ga", 0.8311, 0.1668, 0.0024], ["N", 0.168, 0.6692, 0.0162], ["N", 0.3367, 0.0003, 0.0136], ["N", 0.1654, 0.1671, 0.0126], ["N", 0.3323, 0.4993, 0.0117], ["N", 0.4964, 0.8337, 0.0138], ["N", 0.498, 0.3311, 0.0134], ["N", 0.6651, 0.6596, 0.013], ["N", 0.8283, 0.9943, 0.0121], ["N", 0.666, 0.1698, 0.015], ["N", 0.8344, 0.5026, 0.0144], ["N", 0.9991, 0.8325, 0.0134], ["N", 0.0018, 0.3321, 0.0141], ["Ga", 0.1677, 0.6678, 0.057], ["Ga", 0.3346, 0.0009, 0.0553], ["Ga", 0.1666, 0.1668, 0.0546], ["Ga", 0.3337, 0.4991, 0.0544], ["Ga", 0.5001, 0.834, 0.0555], ["Ga", 0.4997, 0.3334, 0.0547], ["Ga", 0.6664, 0.6647, 0.0546], ["Ga", 0.8328, 0.9983, 0.0546], ["Ga", 0.6661, 0.1674, 0.0559], ["Ga", 0.8323, 0.5008, 0.0557], ["Ga", 0.9988, 0.8327, 0.0551], ["Ga", 0.0011, 0.3326, 0.0558], ["N", 0.0, 0.5, 0.069], ["N", 0.1667, 0.8333, 0.069], ["N", 0.0, 0.0, 0.069], ["N", 0.1667, 0.3333, 0.069], ["N", 0.3333, 0.6667, 0.069], ["N", 0.3333, 0.1667, 0.069], ["N", 0.5, 0.5, 0.069], ["N", 0.6667, 0.8333, 0.069], ["N", 0.5, 0.0, 0.069], ["N", 0.6667, 0.3333, 0.069], ["N", 0.8333, 0.6667, 0.069], ["N", 0.8333, 0.1667, 0.069], ["Ga", 0.0, 0.5, 0.1108], ["Ga", 0.1667, 0.8333, 0.1108], ["Ga", 0.0, 0.0, 0.1108], ["Ga", 0.1667, 0.3333, 0.1108], ["Ga", 0.3333, 0.6667, 0.1108], ["Ga", 0.3333, 0.1667, 0.1108], ["Ga", 0.5, 0.5, 0.1108], ["Ga", 0.6667, 0.8333, 0.1108], ["Ga", 0.5, 0.0, 0.1108], ["Ga", 0.6667, 0.3333, 0.1108], ["Ga", 0.8333, 0.6667, 0.1108], ["Ga", 0.8333, 0.1667, 0.1108], ["N", 0.1667, 0.6667, 0.1244], ["N", 0.3333, 1.0, 0.1244], ["N", 0.1667, 0.1667, 0.1244], ["N", 0.3333, 0.5, 0.1244], ["N", 0.5, 0.8333, 0.1244], ["N", 0.5, 0.3333, 0.1244], ["N", 0.6667, 0.6667, 0.1244], ["N", 0.8333, 1.0, 0.1244], ["N", 0.6667, 0.1667, 0.1244], ["N", 0.8333, 0.5, 0.1244], ["N", 0.0, 0.8333, 0.1244], ["N", 1.0, 0.3333, 0.1244], ["Ga", 0.1667, 0.6667, 0.1662], ["Ga", 0.3333, 1.0, 0.1662], ["Ga", 0.1667, 0.1667, 0.1662], ["Ga", 0.3333, 0.5, 0.1662], ["Ga", 0.5, 0.8333, 0.1662], ["Ga", 0.5, 0.3333, 0.1662], ["Ga", 0.6667, 0.6667, 0.1662], ["Ga", 0.8333, 1.0, 0.1662], ["Ga", 0.6667, 0.1667, 0.1662], ["Ga", 0.8333, 0.5, 0.1662], ["Ga", 0.0, 0.8333, 0.1662], ["Ga", 1.0, 0.3333, 0.1662], ["N", 0.0, 0.5, 0.1798], ["N", 0.1667, 0.8333, 0.1798], ["N", 0.0, 0.0, 0.1798], ["N", 0.1667, 0.3333, 0.1798], ["N", 0.3333, 0.6667, 0.1798], ["N", 0.3333, 0.1667, 0.1798], ["N", 0.5, 0.5, 0.1798], ["N", 0.6667, 0.8333, 0.1798], ["N", 0.5, 0.0, 0.1798], ["N", 0.6667, 0.3333, 0.1798], ["N", 0.8333, 0.6667, 0.1798], ["N", 0.8333, 0.1667, 0.1798], ["Ga", 0.0, 0.5, 0.2216], ["Ga", 0.1667, 0.8333, 0.2216], ["Ga", 0.0, 0.0, 0.2216], ["Ga", 0.1667, 0.3333, 0.2216], ["Ga", 0.3333, 0.6667, 0.2216], ["Ga", 0.3333, 0.1667, 0.2216], ["Ga", 0.5, 0.5, 0.2216], ["Ga", 0.6667, 0.8333, 0.2216], ["Ga", 0.5, 0.0, 0.2216], ["Ga", 0.6667, 0.3333, 0.2216], ["Ga", 0.8333, 0.6667, 0.2216], ["Ga", 0.8333, 0.1667, 0.2216], ["N", 0.1667, 0.6667, 0.2352], ["N", 0.3333, 1.0, 0.2352], ["N", 0.1667, 0.1667, 0.2352], ["N", 0.3333, 0.5, 0.2352], ["N", 0.5, 0.8333, 0.2352], ["N", 0.5, 0.3333, 0.2352], ["N", 0.6667, 0.6667, 0.2352], ["N", 0.8333, 1.0, 0.2352], ["N", 0.6667, 0.1667, 0.2352], ["N", 0.8333, 0.5, 0.2352], ["N", 0.0, 0.8333, 0.2352], ["N", 1.0, 0.3333, 0.2352], ["H", 0.3333, 1.0, 0.257], ["H", 0.1667, 0.1667, 0.257], ["H", 0.3333, 0.5, 0.257], ["H", 0.5, 0.8333, 0.257], ["H", 0.6667, 0.6667, 0.257], ["H", 0.6667, 0.1667, 0.257], ["H", 0.8333, 0.5, 0.257], ["H", 0.0, 0.8333, 0.257], ["H", 1.0, 0.3333, 0.257], ["O", 0.374, 0.8519, 0.8566], ["Y", 0.4783, 0.8469, 0.6586], ["Y", 0.7065, 0.167, 0.8151], ["Y", 0.8586, 0.5107, 0.935], ["Y", 0.3294, 0.3095, 0.6669], ["O", 0.5266, 0.0327, 0.6366], ["O", 0.3179, 0.8492, 0.7902], ["O", 0.6109, 0.9145, 0.8753], ["O", 0.822, 0.8039, 0.7927], ["O", 0.6985, 0.4766, 0.9012], ["O", 0.5, 0.4823, 0.6411], ["Y", 0.7425, 0.2272, 0.6595], ["O", 0.949, 0.7709, 0.7501], ["O", 0.711, 0.7436, 0.7451], ["Y", 0.7855, 0.469, 0.8526], ["P", 0.9939, 0.8342, 0.8746], ["P", 0.422, 0.0047, 0.7863], ["O", 0.6951, 0.0271, 0.7325], ["O", 0.9887, 0.0521, 0.6999], ["Y", 0.3461, 0.6944, 0.8162], ["O", 0.3793, 0.3851, 0.7682], ["O", 0.6525, 0.5831, 0.8589], ["O", 0.554, 0.0239, 0.9607], ["O", 0.9523, 0.8728, 0.9036], ["O", 0.3804, 0.1288, 0.9032], ["P", 0.164, 0.9749, 0.6472], ["O", 0.832, 0.7523, 0.6753], ["O", 0.3303, 0.1409, 0.9608], ["O", 0.3841, 0.0766, 0.7626], ["O", 0.9177, 0.3666, 0.6895], ["O", 0.8161, 0.1964, 0.9643], ["Y", 0.0218, 0.107, 0.8278], ["O", 0.9426, 0.4186, 0.8722], ["Y", 0.1235, 0.4722, 0.6614], ["O", 0.9444, 0.3559, 0.8212], ["O", 0.6886, 0.0142, 0.6806], ["O", 0.2377, 0.1848, 0.7158], ["O", 0.812, 0.0523, 0.8429], ["O", 0.5027, 0.3866, 0.6976], ["O", 0.6818, 0.1999, 0.9212], ["P", 0.1572, 0.6742, 0.9508], ["O", 0.6847, 0.3697, 0.9617], ["Y", 0.8413, 0.9563, 0.6636], ["P", 0.4534, 0.8031, 0.8763], ["P", 0.6076, 0.0265, 0.7081], ["O", 0.1529, 0.2725, 0.796], ["O", 0.9394, 0.8907, 0.8502], ["O", 0.0033, 0.986, 0.9596], ["O", 0.0564, 0.2811, 0.858], ["Y", 0.4954, 0.2925, 0.934], ["O", 0.106, 0.6545, 0.9207], ["O", 0.1749, 0.5275, 0.8446], ["O", 0.0523, 0.2297, 0.7391], ["Y", 0.3586, 0.0744, 0.8593], ["O", 0.9962, 0.479, 0.7378], ["O", 0.6088, 0.7675, 0.9623], ["O", 0.8991, 0.5711, 0.8099], ["P", 0.9551, 0.4962, 0.7083], ["O", 0.2913, 0.12, 0.6376], ["O", 0.732, 0.0089, 0.9275], ["O", 0.4027, 0.7626, 0.9064], ["O", 0.4513, 0.6761, 0.8601], ["Y", 0.9963, 0.3342, 0.7719], ["Y", 0.7904, 0.1492, 0.8845], ["P", 0.1252, 0.307, 0.9253], ["Y", 0.7003, 0.9203, 0.771], ["O", 0.1618, 0.9585, 0.6788], ["O", 0.3055, 0.6601, 0.6388], ["O", 0.5687, 0.0247, 0.7795], ["O", 0.9611, 0.4433, 0.6344], ["O", 0.7923, 0.3552, 0.776], ["O", 0.147, 0.3347, 0.958], ["O", 0.6485, 0.6825, 0.9071], ["Y", 0.4345, 0.2694, 0.7389], ["O", 0.1981, 0.3501, 0.6362], ["O", 0.6068, 0.1632, 0.7023], ["O", 0.7379, 0.5552, 0.7698], ["O", 0.2432, 0.1875, 0.8477], ["O", 0.1537, 0.9146, 0.8762], ["O", 0.9781, 0.2633, 0.9158], ["Y", 0.1778, 0.0138, 0.9271], ["O", 0.8591, 0.1183, 0.7883], ["O", 0.1491, 0.3126, 0.6897], ["O", 0.9332, 0.6783, 0.8721], ["O", 0.1688, 0.2014, 0.9151], ["P", 0.8096, 0.7247, 0.765], ["O", 0.1704, 0.8533, 0.6332], ["Y", 0.6768, 0.5225, 0.6713], ["O", 0.6764, 0.3662, 0.6397], ["P", 0.2929, 0.4102, 0.7905], ["O", 0.1794, 0.8166, 0.9622], ["O", 0.2877, 0.6641, 0.9604], ["O", 0.4628, 0.8957, 0.7043], ["P", 0.6934, 0.1056, 0.9442], ["O", 0.8566, 0.1389, 0.6366], ["P", 0.1012, 0.1929, 0.7125], ["Y", 0.4346, 0.6124, 0.9338], ["O", 0.2427, 0.5124, 0.78], ["O", 0.4695, 0.4614, 0.958], ["O", 0.0322, 0.9811, 0.6357], ["P", 0.0303, 0.4028, 0.8491], ["O", 0.6776, 0.2278, 0.8576], ["O", 0.3732, 0.4749, 0.8183], ["O", 0.2332, 0.4468, 0.9104], ["O", 0.4493, 0.085, 0.815], ["P", 0.7766, 0.4681, 0.7921], ["Y", 0.6923, 0.8136, 0.8434], ["Y", 0.2928, 0.392, 0.8638], ["O", 0.6526, 0.3848, 0.8122], ["P", 0.6191, 0.5517, 0.8905], ["O", 0.0804, 0.6251, 0.693], ["Y", 0.9918, 0.7808, 0.7048], ["Y", 0.8067, 0.8488, 0.9386], ["O", 0.6477, 0.8229, 0.638], ["O", 0.0296, 0.5461, 0.9662], ["O", 0.5692, 0.8031, 0.8077], ["O", 0.8364, 0.533, 0.7058], ["O", 0.8412, 0.6723, 0.9578], ["O", 0.4653, 0.4419, 0.896]]}, "structure_after_r2scan": {"lattice_angstrom": [[9.567, 5.524, 0.0], [-9.567, 5.524, 0.0], [0.0, 0.0, 46.89]], "sites_fractional": [["Ga", 0.9941, 0.4918, 0.5973], ["Ga", 0.1683, 0.8298, 0.5952], ["Ga", 0.0006, 0.9993, 0.5956], ["Ga", 0.1683, 0.3333, 0.5988], ["Ga", 0.3271, 0.6608, 0.5987], ["Ga", 0.3303, 0.1613, 0.5974], ["Ga", 0.4956, 0.4963, 0.6024], ["Ga", 0.6631, 0.8315, 0.5995], ["Ga", 0.5062, 0.0079, 0.5984], ["Ga", 0.667, 0.3374, 0.6015], ["Ga", 0.8324, 0.6658, 0.5905], ["Ga", 0.8395, 0.1655, 0.5999], ["N", 0.1619, 0.6617, 0.584], ["N", 0.335, 0.9994, 0.5839], ["N", 0.167, 0.1652, 0.5842], ["N", 0.3366, 0.5004, 0.5849], ["N", 0.4966, 0.8328, 0.5855], ["N", 0.4971, 0.3305, 0.5865], ["N", 0.6625, 0.6629, 0.5857], ["N", 0.832, 0.9945, 0.5846], ["N", 0.6744, 0.1746, 0.5856], ["N", 0.8295, 0.4983, 0.5838], ["N", 0.0007, 0.8321, 0.5831], ["N", 0.0021, 0.3286, 0.5837], ["Ga", 0.1664, 0.6652, 0.5427], ["Ga", 0.3349, 0.001, 0.5425], ["Ga", 0.1674, 0.1679, 0.5427], ["Ga", 0.334, 0.5, 0.5436], ["Ga", 0.499, 0.8333, 0.5437], ["Ga", 0.5003, 0.3337, 0.5441], ["Ga", 0.6632, 0.6659, 0.543], ["Ga", 0.8324, 0.9998, 0.5431], ["Ga", 0.6686, 0.1686, 0.5439], ["Ga", 0.8325, 0.4973, 0.5422], ["Ga", 0.0012, 0.8345, 0.5414], ["Ga", 0.0003, 0.3317, 0.543], ["N", 0.0, 0.5, 0.5293], ["N", 0.1667, 0.8333, 0.5293], ["N", 0.0, 0.0, 0.5293], ["N", 0.1667, 0.3333, 0.5293], ["N", 0.3333, 0.6667, 0.5293], ["N", 0.3333, 0.1667, 0.5293], ["N", 0.5, 0.5, 0.5293], ["N", 0.6667, 0.8333, 0.5293], ["N", 0.5, 0.0, 0.5293], ["N", 0.6667, 0.3333, 0.5293], ["N", 0.8333, 0.6667, 0.5293], ["N", 0.8333, 0.1667, 0.5293], ["Ga", 0.0, 0.5, 0.4876], ["Ga", 0.1667, 0.8333, 0.4876], ["Ga", 0.0, 0.0, 0.4876], ["Ga", 0.1667, 0.3333, 0.4876], ["Ga", 0.3333, 0.6667, 0.4876], ["Ga", 0.3333, 0.1667, 0.4876], ["Ga", 0.5, 0.5, 0.4876], ["Ga", 0.6667, 0.8333, 0.4876], ["Ga", 0.5, 0.0, 0.4876], ["Ga", 0.6667, 0.3333, 0.4876], ["Ga", 0.8333, 0.6667, 0.4876], ["Ga", 0.8333, 0.1667, 0.4876], ["N", 0.1667, 0.6667, 0.4739], ["N", 0.3333, 1.0, 0.4739], ["N", 0.1667, 0.1667, 0.4739], ["N", 0.3333, 0.5, 0.4739], ["N", 0.5, 0.8333, 0.4739], ["N", 0.5, 0.3333, 0.4739], ["N", 0.6667, 0.6667, 0.4739], ["N", 0.8333, 1.0, 0.4739], ["N", 0.6667, 0.1667, 0.4739], ["N", 0.8333, 0.5, 0.4739], ["N", 0.0, 0.8333, 0.4739], ["N", 1.0, 0.3333, 0.4739], ["Ga", 0.1667, 0.6667, 0.4322], ["Ga", 0.3333, 1.0, 0.4322], ["Ga", 0.1667, 0.1667, 0.4322], ["Ga", 0.3333, 0.5, 0.4322], ["Ga", 0.5, 0.8333, 0.4322], ["Ga", 0.5, 0.3333, 0.4322], ["Ga", 0.6667, 0.6667, 0.4322], ["Ga", 0.8333, 1.0, 0.4322], ["Ga", 0.6667, 0.1667, 0.4322], ["Ga", 0.8333, 0.5, 0.4322], ["Ga", 0.0, 0.8333, 0.4322], ["Ga", 1.0, 0.3333, 0.4322], ["N", 0.0, 0.5, 0.4186], ["N", 0.1667, 0.8333, 0.4186], ["N", 0.0, 0.0, 0.4186], ["N", 0.1667, 0.3333, 0.4186], ["N", 0.3333, 0.6667, 0.4186], ["N", 0.3333, 0.1667, 0.4186], ["N", 0.5, 0.5, 0.4186], ["N", 0.6667, 0.8333, 0.4186], ["N", 0.5, 0.0, 0.4186], ["N", 0.6667, 0.3333, 0.4186], ["N", 0.8333, 0.6667, 0.4186], ["N", 0.8333, 0.1667, 0.4186], ["Ga", 0.0, 0.5, 0.3768], ["Ga", 0.1667, 0.8333, 0.3768], ["Ga", 0.0, 0.0, 0.3768], ["Ga", 0.1667, 0.3333, 0.3768], ["Ga", 0.3333, 0.6667, 0.3768], ["Ga", 0.3333, 0.1667, 0.3768], ["Ga", 0.5, 0.5, 0.3768], ["Ga", 0.6667, 0.8333, 0.3768], ["Ga", 0.5, 0.0, 0.3768], ["Ga", 0.6667, 0.3333, 0.3768], ["Ga", 0.8333, 0.6667, 0.3768], ["Ga", 0.8333, 0.1667, 0.3768], ["N", 0.1667, 0.6667, 0.3632], ["N", 0.3333, 1.0, 0.3632], ["N", 0.1667, 0.1667, 0.3632], ["N", 0.3333, 0.5, 0.3632], ["N", 0.5, 0.8333, 0.3632], ["N", 0.5, 0.3333, 0.3632], ["N", 0.6667, 0.6667, 0.3632], ["N", 0.8333, 1.0, 0.3632], ["N", 0.6667, 0.1667, 0.3632], ["N", 0.8333, 0.5, 0.3632], ["N", 0.0, 0.8333, 0.3632], ["N", 1.0, 0.3333, 0.3632], ["H", 0.3333, 1.0, 0.3414], ["H", 0.1667, 0.1667, 0.3414], ["H", 0.3333, 0.5, 0.3414], ["H", 0.5, 0.8333, 0.3414], ["H", 0.6667, 0.6667, 0.3414], ["H", 0.6667, 0.1667, 0.3414], ["H", 0.8333, 0.5, 0.3414], ["H", 0.0, 0.8333, 0.3414], ["H", 1.0, 0.3333, 0.3414], ["Ga", 0.0012, 0.5024, 0.0045], ["Ga", 0.1689, 0.837, 0.0029], ["Ga", 0.0027, 0.0025, 0.999], ["Ga", 0.1652, 0.3333, 0.9983], ["Ga", 0.3305, 0.6692, 0.0022], ["Ga", 0.334, 0.1674, 0.9995], ["Ga", 0.5005, 0.497, 0.9967], ["Ga", 0.6545, 0.8229, 0.0003], ["Ga", 0.5065, 0.0071, 0.9997], ["Ga", 0.6718, 0.3408, 0.9992], ["Ga", 0.8351, 0.6692, 0.998], ["Ga", 0.8308, 0.1686, 0.0019], ["N", 0.1681, 0.6701, 0.0162], ["N", 0.3378, 0.0023, 0.0137], ["N", 0.1674, 0.1699, 0.0131], ["N", 0.333, 0.5013, 0.012], ["N", 0.4963, 0.836, 0.014], ["N", 0.5006, 0.3338, 0.0132], ["N", 0.6658, 0.6616, 0.0133], ["N", 0.8286, 0.9965, 0.0122], ["N", 0.6666, 0.1727, 0.0149], ["N", 0.8359, 0.5056, 0.0144], ["N", 0.0008, 0.8353, 0.0137], ["N", 0.0014, 0.3339, 0.014], ["Ga", 0.1674, 0.6676, 0.0569], ["Ga", 0.335, 0.0012, 0.0553], ["Ga", 0.1669, 0.1672, 0.0548], ["Ga", 0.3339, 0.4994, 0.0544], ["Ga", 0.4999, 0.8344, 0.0555], ["Ga", 0.5003, 0.3338, 0.0545], ["Ga", 0.6664, 0.6648, 0.0546], ["Ga", 0.8327, 0.9989, 0.0546], ["Ga", 0.666, 0.1679, 0.0557], ["Ga", 0.8323, 0.5009, 0.0555], ["Ga", 0.9989, 0.833, 0.0551], ["Ga", 0.0008, 0.3329, 0.0556], ["N", 0.0, 0.5, 0.069], ["N", 0.1667, 0.8333, 0.069], ["N", 0.0, 0.0, 0.069], ["N", 0.1667, 0.3333, 0.069], ["N", 0.3333, 0.6667, 0.069], ["N", 0.3333, 0.1667, 0.069], ["N", 0.5, 0.5, 0.069], ["N", 0.6667, 0.8333, 0.069], ["N", 0.5, 0.0, 0.069], ["N", 0.6667, 0.3333, 0.069], ["N", 0.8333, 0.6667, 0.069], ["N", 0.8333, 0.1667, 0.069], ["Ga", 0.0, 0.5, 0.1108], ["Ga", 0.1667, 0.8333, 0.1108], ["Ga", 0.0, 0.0, 0.1108], ["Ga", 0.1667, 0.3333, 0.1108], ["Ga", 0.3333, 0.6667, 0.1108], ["Ga", 0.3333, 0.1667, 0.1108], ["Ga", 0.5, 0.5, 0.1108], ["Ga", 0.6667, 0.8333, 0.1108], ["Ga", 0.5, 0.0, 0.1108], ["Ga", 0.6667, 0.3333, 0.1108], ["Ga", 0.8333, 0.6667, 0.1108], ["Ga", 0.8333, 0.1667, 0.1108], ["N", 0.1667, 0.6667, 0.1244], ["N", 0.3333, 1.0, 0.1244], ["N", 0.1667, 0.1667, 0.1244], ["N", 0.3333, 0.5, 0.1244], ["N", 0.5, 0.8333, 0.1244], ["N", 0.5, 0.3333, 0.1244], ["N", 0.6667, 0.6667, 0.1244], ["N", 0.8333, 1.0, 0.1244], ["N", 0.6667, 0.1667, 0.1244], ["N", 0.8333, 0.5, 0.1244], ["N", 0.0, 0.8333, 0.1244], ["N", 1.0, 0.3333, 0.1244], ["Ga", 0.1667, 0.6667, 0.1662], ["Ga", 0.3333, 1.0, 0.1662], ["Ga", 0.1667, 0.1667, 0.1662], ["Ga", 0.3333, 0.5, 0.1662], ["Ga", 0.5, 0.8333, 0.1662], ["Ga", 0.5, 0.3333, 0.1662], ["Ga", 0.6667, 0.6667, 0.1662], ["Ga", 0.8333, 1.0, 0.1662], ["Ga", 0.6667, 0.1667, 0.1662], ["Ga", 0.8333, 0.5, 0.1662], ["Ga", 0.0, 0.8333, 0.1662], ["Ga", 1.0, 0.3333, 0.1662], ["N", 0.0, 0.5, 0.1798], ["N", 0.1667, 0.8333, 0.1798], ["N", 0.0, 0.0, 0.1798], ["N", 0.1667, 0.3333, 0.1798], ["N", 0.3333, 0.6667, 0.1798], ["N", 0.3333, 0.1667, 0.1798], ["N", 0.5, 0.5, 0.1798], ["N", 0.6667, 0.8333, 0.1798], ["N", 0.5, 0.0, 0.1798], ["N", 0.6667, 0.3333, 0.1798], ["N", 0.8333, 0.6667, 0.1798], ["N", 0.8333, 0.1667, 0.1798], ["Ga", 0.0, 0.5, 0.2216], ["Ga", 0.1667, 0.8333, 0.2216], ["Ga", 0.0, 0.0, 0.2216], ["Ga", 0.1667, 0.3333, 0.2216], ["Ga", 0.3333, 0.6667, 0.2216], ["Ga", 0.3333, 0.1667, 0.2216], ["Ga", 0.5, 0.5, 0.2216], ["Ga", 0.6667, 0.8333, 0.2216], ["Ga", 0.5, 0.0, 0.2216], ["Ga", 0.6667, 0.3333, 0.2216], ["Ga", 0.8333, 0.6667, 0.2216], ["Ga", 0.8333, 0.1667, 0.2216], ["N", 0.1667, 0.6667, 0.2352], ["N", 0.3333, 1.0, 0.2352], ["N", 0.1667, 0.1667, 0.2352], ["N", 0.3333, 0.5, 0.2352], ["N", 0.5, 0.8333, 0.2352], ["N", 0.5, 0.3333, 0.2352], ["N", 0.6667, 0.6667, 0.2352], ["N", 0.8333, 1.0, 0.2352], ["N", 0.6667, 0.1667, 0.2352], ["N", 0.8333, 0.5, 0.2352], ["N", 0.0, 0.8333, 0.2352], ["N", 1.0, 0.3333, 0.2352], ["H", 0.3333, 1.0, 0.257], ["H", 0.1667, 0.1667, 0.257], ["H", 0.3333, 0.5, 0.257], ["H", 0.5, 0.8333, 0.257], ["H", 0.6667, 0.6667, 0.257], ["H", 0.6667, 0.1667, 0.257], ["H", 0.8333, 0.5, 0.257], ["H", 0.0, 0.8333, 0.257], ["H", 1.0, 0.3333, 0.257], ["O", 0.372, 0.8593, 0.8586], ["Y", 0.474, 0.8382, 0.657], ["Y", 0.7103, 0.2231, 0.8121], ["Y", 0.8667, 0.5354, 0.9329], ["Y", 0.3275, 0.3159, 0.6678], ["O", 0.5226, 0.0292, 0.6369], ["O", 0.3147, 0.8633, 0.7958], ["O", 0.6136, 0.9321, 0.8757], ["O", 0.8827, 0.8848, 0.7926], ["O", 0.6811, 0.4673, 0.9023], ["O", 0.4985, 0.4841, 0.6415], ["Y", 0.7233, 0.2135, 0.6617], ["O", 0.9776, 0.8052, 0.7506], ["O", 0.7466, 0.799, 0.7481], ["Y", 0.7978, 0.4845, 0.8565], ["P", 0.9846, 0.8336, 0.8798], ["P", 0.4162, 0.0179, 0.7904], ["O", 0.6156, 0.9761, 0.7361], ["O", 0.9951, 0.1106, 0.6947], ["Y", 0.3554, 0.7028, 0.8184], ["O", 0.3779, 0.3789, 0.771], ["O", 0.6525, 0.5853, 0.8599], ["O", 0.5524, 0.0283, 0.9606], ["O", 0.9536, 0.9077, 0.9045], ["O", 0.3774, 0.1379, 0.9027], ["P", 0.1545, 0.9763, 0.6478], ["O", 0.8294, 0.7537, 0.6782], ["O", 0.3334, 0.1466, 0.9612], ["O", 0.3835, 0.0816, 0.7643], ["O", 0.9092, 0.3609, 0.689], ["O", 0.8124, 0.1978, 0.9642], ["Y", 0.019, 0.087, 0.8264], ["O", 0.9625, 0.4462, 0.8746], ["Y", 0.1205, 0.4764, 0.6607], ["O", 0.9558, 0.3927, 0.8227], ["O", 0.6703, 0.9968, 0.6842], ["O", 0.2319, 0.1961, 0.7151], ["O", 0.8234, 0.0403, 0.8436], ["O", 0.5032, 0.3889, 0.6981], ["O", 0.6784, 0.1992, 0.9203], ["P", 0.1601, 0.6786, 0.9511], ["O", 0.6934, 0.3814, 0.9611], ["Y", 0.8369, 0.9579, 0.6659], ["P", 0.4586, 0.8171, 0.8778], ["P", 0.5697, 0.0041, 0.7084], ["O", 0.1484, 0.2739, 0.7978], ["O", 0.9319, 0.8634, 0.8519], ["O", 0.006, 0.9939, 0.9604], ["O", 0.0405, 0.2806, 0.8581], ["Y", 0.5015, 0.297, 0.9342], ["O", 0.1141, 0.6628, 0.9209], ["O", 0.1908, 0.529, 0.8473], ["O", 0.0581, 0.2485, 0.7405], ["Y", 0.3383, 0.0578, 0.8609], ["O", 0.0061, 0.4812, 0.7359], ["O", 0.6067, 0.7703, 0.9632], ["O", 0.9175, 0.6203, 0.8174], ["P", 0.9512, 0.4912, 0.7075], ["O", 0.2833, 0.1209, 0.6386], ["O", 0.7319, 0.0112, 0.9277], ["O", 0.4126, 0.7782, 0.9081], ["O", 0.4592, 0.6925, 0.8616], ["Y", 0.0128, 0.3636, 0.7742], ["Y", 0.8004, 0.1545, 0.8831], ["P", 0.1237, 0.3147, 0.9264], ["Y", 0.7029, 0.9487, 0.7752], ["O", 0.1454, 0.9614, 0.6795], ["O", 0.3013, 0.6554, 0.6376], ["O", 0.5651, 0.0388, 0.7865], ["O", 0.959, 0.4515, 0.6341], ["O", 0.8354, 0.4307, 0.7773], ["O", 0.1423, 0.3326, 0.9591], ["O", 0.654, 0.6883, 0.9079], ["Y", 0.4228, 0.2667, 0.7393], ["O", 0.1868, 0.3417, 0.6371], ["O", 0.5889, 0.1506, 0.7037], ["O", 0.7675, 0.6226, 0.7774], ["O", 0.2152, 0.162, 0.8504], ["O", 0.1434, 0.8988, 0.8813], ["O", 0.9759, 0.2634, 0.9167], ["Y", 0.1778, 0.0255, 0.9283], ["O", 0.8473, 0.1621, 0.7874], ["O", 0.1825, 0.3658, 0.694], ["O", 0.9127, 0.677, 0.8865], ["O", 0.177, 0.2181, 0.9146], ["P", 0.8496, 0.7849, 0.7671], ["O", 0.1643, 0.8552, 0.6344], ["Y", 0.6753, 0.5228, 0.6718], ["O", 0.6715, 0.3608, 0.6406], ["P", 0.2953, 0.4054, 0.7942], ["O", 0.1824, 0.8205, 0.9629], ["O", 0.288, 0.6649, 0.9611], ["O", 0.4247, 0.8874, 0.6989], ["P", 0.6914, 0.1082, 0.9435], ["O", 0.842, 0.1355, 0.638], ["P", 0.1092, 0.2284, 0.7126], ["Y", 0.4358, 0.6164, 0.9335], ["O", 0.2591, 0.52, 0.7846], ["O", 0.4712, 0.4655, 0.9582], ["O", 0.0222, 0.9791, 0.6358], ["P", 0.0382, 0.4175, 0.8506], ["O", 0.7026, 0.2502, 0.857], ["O", 0.3722, 0.4529, 0.8226], ["O", 0.2268, 0.4574, 0.9124], ["O", 0.4384, 0.1108, 0.8169], ["P", 0.8076, 0.5265, 0.7962], ["Y", 0.6919, 0.8158, 0.8462], ["Y", 0.2727, 0.3675, 0.867], ["O", 0.6782, 0.4214, 0.8136], ["P", 0.6143, 0.5544, 0.8912], ["O", 0.0717, 0.6208, 0.6912], ["Y", 0.9934, 0.7727, 0.7053], ["Y", 0.8054, 0.8587, 0.9399], ["O", 0.6519, 0.8234, 0.6382], ["O", 0.0279, 0.5517, 0.9658], ["O", 0.5754, 0.7994, 0.8083], ["O", 0.8322, 0.5283, 0.7073], ["O", 0.8455, 0.685, 0.9584], ["O", 0.4585, 0.4558, 0.8971]]}, "definitions": "The barrier for holes is the channel's valence edge less the insulator's, and that for electrons is the insulator's conduction edge less the channel's. By our own rule, the glass's valence edge passes over one filled level for every 20 anions, which in oxides usually puts it 0.2 to 0.7 eV under the highest, and with nitrogen can put it further. Its conduction edge passes over up to as many empty levels that are spread over fewer than ten atoms.", "run_times": ["r²SCAN and HSE06 on the channel's crystal (4 atoms): 11 s on 16 vCPUs (Intel Xeon).", "melt, quench and vibrations of the glass with PET-MAD, 6 runs (104 atoms): 1,890 to 2,633 s each on 4 vCPUs (AMD EPYC).", "r²SCAN relaxation of the glass in the DFT code, 6 runs (104 atoms): 141 to 347 s each on 16 vCPUs (AMD EPYC, Intel Xeon).", "levels of the glass in the DFT code, once with HSE06 and twice with dielectric-dependent PBE0, 6 runs (104 atoms): 183 to 404 s each on 16 vCPUs (AMD EPYC, Intel Xeon).", "melt and quench of the insulator on the channel with PET-MAD, 10 runs (287 atoms): 1,027 to 2,068 s each on 16 vCPUs (AMD EPYC).", "r²SCAN relaxation of the stack in the DFT code, 10 runs (377 atoms): 398 to 692 s each on 16 vCPUs (AMD EPYC, Intel Xeon)."]}